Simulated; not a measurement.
{"formula": "Y2NpN4", "space_group": "Pbam", "property": "orbital make-up of the electronic states", "method": {"name": "r²SCAN, with Löwdin's projections of the states", "program": "our DFT code", "known_error": "In our tests on 61 crystals, our DFT code and VASP agreed within 0.05 eV on a centre and 1 point on a share nine times in ten, but another choice of orbitals often changes a share by 10 to 60% of itself, and typically moves a centre by 0.1 eV, or by 0.3 for an early metal's d and 0.7 for a metal's p."}, "notes": ["Our DFT code projects the states on free atoms' orbitals, made orthogonal by Löwdin's method, and our own script averages over energy, so counts and shares are approximate.", "A shell's centre is the mean energy of the middle 80% of its filled states, over all its element's atoms, and its marks are the means around their 10% and 90% points. Its count includes its share of the bonds, so a formally empty shell has one too.", "What a shell has below the lowest energy that is counted, as in the 2s bands of N, O and F, is left out, so its count can be short.", "Energies are from the valence-band top, and states are counted down to −12 eV. A shell may have gaps between its marks, so its centre is a mean and needn't be a level. Weight in a distant band can pull a mark far out, and the centre too.", "In reality the 5f states of Np are much changed by spin–orbit coupling and by correlation, which are left out, so their figures are only a rough guide.", "The shares of the highest filled and the lowest empty state are means over any states that are degenerate with them. Those within 0.3 eV can differ, since a flatter band nearby can outweigh that state.", "The rest of the states lies in shells that aren't named, such as most elements' outer s, or in no orbital, as between the atoms. Most metals' empty p shells aren't projected on, so their neighbours' counts and shares take in part of that weight.", "The d shells of Y and Np are wide enough to take in part of the neighbours' states, so their weight in the filled states can be too high.", "The remaining notes are on the crystal's structure and ground state.", "A partly filled 5f shell has several states in r²SCAN, and a calculation can end in one that is up to 0.1 eV per atom above the lowest, with another gap and another ranking of the magnetic orders.", "The ground state's moments on neptunium are the spins alone, without the orbital moments that spin–orbit coupling brings. The real moments on neptunium, and their order, may be quite different, or they may vanish.", "r²SCAN puts the filled 5f levels of neptunium too high and the empty ones too low, so the real gap may be much wider than r²SCAN's.", "With spin–orbit coupling a gap in r²SCAN is usually too narrow, so it needn't be nearer the real one than the gap without.", "r²SCAN can choose the wrong magnetic order, or give one to a crystal that really has none."], "values": {"filled_shells": {"Y 4d": {"electrons_per_atom": 1.5, "centre_eV": -2.68, "lower_mark_eV": -7.1, "upper_mark_eV": -1.2}, "Np 6d": {"electrons_per_atom": 1.9, "centre_eV": -3.3, "lower_mark_eV": -4.4, "upper_mark_eV": -1.8}, "Np 5f": {"electrons_per_atom": 3.8, "centre_eV": -1.3, "lower_mark_eV": -3.0, "upper_mark_eV": -0.1}, "N 2p": {"electrons_per_atom": 3.9, "centre_eV": -2.41, "lower_mark_eV": -3.9, "upper_mark_eV": -1.0}}, "shares_within_0.3_eV_of_the_valence_band_top_percent": {"Np 5f": 91, "N 2p": 6, "Y 4d": 2, "the rest": 1}, "shares_within_0.3_eV_of_the_conduction_band_bottom_percent": {"Np 5f": 76, "Y 4d": 15, "N 2p": 5, "Np 6d": 1, "the rest": 2}, "shares_of_the_highest_filled_state_percent": {"Np 5f": 83, "N 2p": 12, "Y 4d": 3, "the rest": 2}, "shares_of_the_lowest_empty_state_percent": {"Np 5f": 78, "Y 4d": 17, "N 2p": 2, "the rest": 3}}, "structure": {"cell": {"a": 5.808, "b": 9.597, "c": 3.519}, "sites": [["Y", "4g", 0.0694, 0.3219, 0], ["Np", "2b", 0, 0, 0.5], ["N", "4g", 0.2307, 0.0473, 0], ["N", "4h", 0.1393, 0.807, 0.5]], "relaxed_in": "r²SCAN", "starting_structure": "a calculated one from the Alexandria database"}, "ground_state": {"method": "r²SCAN", "program": "our DFT code", "energy_above_hull_meV_per_atom": 0, "magnetic_order": "antiferromagnetic"}, "run_times": {"this_property": ["Our DFT code, r²SCAN single point with density of states (28 atoms, 60 k-points, 480-point k-mesh for the density of states, spin-polarised): 1.7 min on 16 vCPUs (Intel Xeon)."]}}